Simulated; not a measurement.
{"formula": "SbSI", "space_group": "Pnma", "property": "the elastic constants, and the bulk, shear and Young's moduli", "method": {"name": "small strains, starting from the crystal as relaxed in r²SCAN+D4", "program": "our DFT code", "run_in": "r²SCAN+D4", "as_run": ["Our DFT code strained the relaxed crystal, in r²SCAN+D4."], "by_quantity": ["bulk modulus: r²SCAN+D4, Hill's mean"], "in_general": "The cell is strained slightly along each independent direction, its atoms are relaxed, and the elastic constants are read from the stresses, in the ground state's own method and magnetic order. The moduli are Hill's means for a dense polycrystal at 0 K. They say how a perfect crystal gives at first, and nothing of when it yields or breaks. Our DFT code, VASP or ABINIT gives the forces and stresses, and our own scripts fit the constants to them. Outside our DFT code they also relax the atoms, and they correct VASP's stress for its cutoff.", "caveats": ["The moduli of chains, molecules or separate atoms can depend strongly on how dispersion forces are treated. In our tests on seven such crystals, rVV10 multiplied r²SCAN's bulk modulus by 1.0 to 2.1, most in a noble gas and least in those with hydrogen bonds."]}, "notes": ["Our DFT code strained the relaxed crystal, in r²SCAN+D4.", "The moduli of chains, molecules or separate atoms can depend strongly on how dispersion forces are treated. In our tests on seven such crystals, rVV10 multiplied r²SCAN's bulk modulus by 1.0 to 2.1, most in a noble gas and least in those with hydrogen bonds."], "values": {"bulk_modulus_in_GPa": 19, "shear_modulus_in_GPa": 11, "Young's_modulus_in_GPa": 27}, "structure": {"cell": {"a": 8.712, "b": 4.091, "c": 10.299}, "sites": [["Sb", "4c", 0.114, 0.25, 0.1243], ["S", "4c", 0.3467, 0.25, 0.4567], ["I", "4c", 0.0108, 0.25, 0.6745]], "relaxed_in": "r²SCAN+D4", "starting_structure": "a measured one from the Crystallography Open Database"}, "notes_on_the_results": {"notes": ["Elastic constants in GPa (atoms relaxed under strains of about 1%, x along a and y in the plane of a and b): C₁₁ = 27.4, C₁₂ = 8.5, C₁₃ = 8.1, C₂₂ = 62.4, C₂₃ = 14.5, C₃₃ = 29.4, C₄₄ = 18.9, C₅₅ = 5.4, C₆₆ = 7.0.", "A polycrystal, by Hill's mean: bulk modulus 18.8 GPa, shear modulus 10.7 GPa, Young's modulus 27.0 GPa, Poisson's ratio 0.26.", "A scan of these strained cells with the program dftd4 found no sharp step in D4."]}, "run_times": {"this_calculation": ["Our DFT code, r²SCAN+D4 relaxation in a fixed cell for the elastic constants, 7 runs (12 atoms, 60 k-points): from 15 s (3 steps) to 1.7 min (7 steps) on 16 vCPUs, summing to 6.3 min.", "dftd4, D4 dispersion coefficients under strain (12 atoms): 2 s on 4 vCPUs (Intel Xeon).", "Together these used 1.7 vCPU-hours."]}}